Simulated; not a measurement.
{"formula": "EuScO3", "space_group": "Pnma", "property": "magnetic ordering temperature, exchange couplings and magnons", "method": {"name": "r²SCAN+U (U = 5.4 eV on Eu) linear response, with a classical Monte Carlo", "program": "The DFT code and UppASD 6.0.2", "known_error": "Our tests had too few crystals with such spins to give its error."}, "notes": ["These values belong to the calculated collinear order, which may well not be the real one, and another order would have others.", "The spins are turned slightly, with all the electrons free to relax, and the energy is mapped on E = −Σ J e·e over pairs of unit vectors, so a positive J favours parallel spins.", "The response is on a k-mesh of 90 points, with 212 empty bands and a smearing of 0.05 eV.", "The Curie–Weiss temperature is much rougher than an ordering temperature, and can have the wrong sign where couplings compete.", "With the same couplings, quantum spins S would have mean-field and Curie–Weiss temperatures (S + 1)/S times as large as these classical ones.", "The model leaves out the spins' dipolar energy, which matters where they order at a few kelvin.", "With a U the couplings and magnons may still be too strong. Classical spins order too low, which can hide that in the temperature.", "The remaining notes are on the crystal's structure and ground state.", "r²SCAN puts Eu's filled 4f levels too high, which narrows the gap of a compound of divalent Eu or closes it, and its volume can be 5% too small. It also binds trivalent Eu too weakly, by about 0.6 eV for each Eu atom beyond its usual error, in our test against measurement.", "Beside the open 4f shell of trivalent Ce, Eu or Yb, the gap in r²SCAN usually opens at the 4f levels, and was 4 to 8 times too narrow in our tests on five oxides.", "r²SCAN can choose the wrong magnetic order, or give one to a crystal that really has none."], "caution": "Some of these results are doubtful; see the notes after them.", "values": {"curie_temperature_K": null}, "structure": {"cell": {"a": 5.744, "b": 7.932, "c": 5.545}, "sites": [["Eu", "4c", 0.0522, 0.25, 0.4929], ["Sc", "4a", 0, 0, 0], ["O", "4c", 0.4548, 0.25, 0.611], ["O", "8d", 0.1881, 0.555, 0.6868]], "relaxed_in": "r²SCAN", "starting_structure": "a calculated one from the Materials Project"}, "ground_state": {"method": "r²SCAN", "program": "dft", "energy_above_hull_meV_per_atom": 5, "magnetic_order": "ferromagnetic"}, "notes_on_the_results": {"notes": ["None of the figures below is given as a value, since its Eu has the moment of the trivalent ion, whose real orbital moment cancels its spin, so that the real crystal may lack the model's spins on Eu.", "In this calculation it is an insulator. Its spins are Eu 6.00 μB, with what they induce around them.", "The chief couplings in meV, each with the first atom's number of such neighbours: Eu–Eu +0.05 (2 at 3.94 Å), +0.04 (2 at 4.01 Å), −0.06 (2 at 4.05 Å), −0.05 (4 at 5.35 Å), +0.05 (2 at 5.54 Å), +0.02 (4 at 5.96 Å).", "All of one atom's couplings add up to: Eu +0.01 meV. The model fades them out between 7 and 14 Å, and each sum is of the faded ones, though the chief couplings are given whole. Couplings that aren't listed change these sums markedly.", "Cooled in UppASD, the model ends in a spiral with a period of about 11 Å, 0.19 meV per spin below this order. That gain is 96.7% of the cooled state's energy. In that state the Eu–Eu pairs at 4.05 Å that are parallel in this order have a mean cosine of −0.14, and the Eu–Eu pairs at 5.35 Å that are parallel in this order have a mean cosine of −0.97.", "In a classical Monte Carlo (UppASD) the cooled state orders at 0.98 K, against 1.5 K in mean field. That state isn't the collinear order that was calculated. Couplings from small turns may not hold so far from the calculated order, so they suggest only that turning some spins would lower it. The Curie–Weiss temperature is +0.05 K for these classical spins.", "In our tests this response put near neighbours' couplings up to about 4 meV too far in favour of the order that it started from. With couplings as weak as these, that can decide whether the order is stable, and raise its temperature and its magnons' energies and speeds.", "The remaining notes are on the crystal's structure and ground state.", "Its Eu has a moment of about 6 μB, which marks it as trivalent, or nearly so. The real trivalent ion has no moment in its ground state, since its orbital moment, which is left out here, cancels its spin. r²SCAN also puts its one empty majority-spin 4f level at or just above the Fermi level, which closes any real gap or makes it far too narrow."]}, "run_times": {"this_property": ["r²SCAN+U single point (20 atoms, 72 k-points, spin-polarised, light settings): 27 s on 4 vCPUs (AMD EPYC).", "r²SCAN+U single point with exchange couplings (20 atoms, 90 k-points, spin-polarised): 5.7 min on 16 vCPUs (AMD EPYC).", "UppASD, classical Heisenberg Monte Carlo temperature scan with the model's ground state (4 spins and 356 couplings per cell, supercells of some thousands of spins): 43 s on 16 vCPUs (AMD EPYC).", "Together these used 1.7 vCPU-hours."]}}